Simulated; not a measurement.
{"formula": "MgSnN2", "space_group": "I-42d", "property": "point defect", "of": {"defect": "Pr on Mg's site"}, "method": {"name": "HSE06 supercell at one k-point, with the atoms held where r²SCAN left them after a search in PBEsol, and corrected for its size, with the 4f electrons of Pr held in the core, as many as Pr³⁺ has", "program": "VASP 6.6.1, with our DFT code for the band gap and the permittivities, and pydefect 0.10.1 for the correction", "known_error": "This sort of defect wasn't checked systematically, but donors' levels deeper than 0.1 eV were 0.3 eV from measured ones on average, and anion vacancies' 0.5 eV; any level at which the 4f shell of Pr gains or loses an electron is missing, and so is any charge that needs one."}, "notes": ["Charges from +1 to −1 were calculated, in a supercell of 64 atoms whose images lie 9.7 Å apart. There, at one mean-value k-point, away from Γ, VASP relaxed nine defect structures with PBEsol, and then, with r²SCAN, the best at each charge that the defect held. A relaxation stops, often at its first step in the second functional, once it is predicted to gain under 4 meV more in the first or 8 meV in the second, and that gain is counted. One that runs out of steps may have up to 50 meV left. The size correction (after Kumagai and Oba) uses a static permittivity of 9.3 to 10.2 by axis.", "Only the nearest neighbours are listed, so longer bonds may be left out.", "A shallow level's depth isn't the hybrid's own, since the model takes its mass and permittivity from the study in r²SCAN.", "The remaining notes are on the crystal's structure and ground state.", "The gap in r²SCAN is typically 20 to 30% too narrow, by our tests."], "caution": "Some of these results are doubtful; see the notes after them.", "structure": {"cell": {"a": 4.83, "c": 9.564}, "sites": [["Mg", "4a", 0, 0, 0], ["Sn", "4b", 0, 0, 0.5], ["N", "8d", 0.254, 0.25, 0.125]], "relaxed_in": "r²SCAN", "starting_structure": "a calculated one from the Open Quantum Materials Database"}, "values": {"host_band_gap_eV": 2.18, "stable_charges": [1, 0], "transition_levels": [{"charges": "+1/0", "above_valence_band_eV": 2.15, "below_conduction_band_eV": 0.03, "kind": "shallow donor"}]}, "ground_state": {"method": "r²SCAN", "program": "our DFT code", "energy_above_hull_meV_per_atom": 21, "magnetic_order": "none"}, "notes_on_the_results": {"notes": ["VASP then ran HSE06 on two of the defect's structures and on the perfect cell, with the atoms held. Those are the states that were stable in r²SCAN or might become so, and the hybrid hasn't tested any other charge. The valence-band top is the perfect cell's highest level, moved by r²SCAN's step from its k-point to the true top, and the gap of 2.2 eV is HSE06's by our DFT code. These values leave out spin–orbit coupling, which hardly changes the ground state's gap.", "As the Fermi level rises through the gap, the defect's charge goes from +1 to 0. (+1/0) is shallow: no deeper state of its electron was found, and a hydrogen-like model with a calculated band mass of 0.18 free-electron masses binds it by roughly 0.027 eV. No negative state was found to be stable in the gap.", "Counting from the valence-band top, the study from r²SCAN's energies, in the same gap, has (+1/0) shallow, about 0.027 eV from the conduction-band bottom by a hydrogen-like model.", "At a charge of +1, it has 4 N at 2.31 Å, where Mg had 4 N at 2.10 Å.", "In HSE06 some of the charge is in a band at a charge of 0, so that state is left out.", "The 4f electrons of Pr are held in the core, so any band edge, level or trapping that they would bring is left out. At a charge of −1 the extra electrons spread widely from each of the search's usual starting structures that settled in PBEsol, whose conduction band lies too low. So three distorted starting structures were relaxed again at a k-point where that band lies 0.89 eV higher. None gave a settled structure with those electrons localised in the gap. A DX centre isn't ruled out.", "These further numbers aren't settled. A state at a charge of 0 isn't counted, since some of the charge is in a band. If it is counted, then by HSE06's own states, at +1 and 0, (+1/0) lies 0.64 eV inside the conduction band. The energy of so spread an electron depends on the cell. At its one k-point, the perfect crystal's lowest empty level lies 1.00 eV above the conduction-band bottom, and the electron gains up to 0.15 eV by exchange with itself.", "The remaining notes are on the crystal's structure and ground state.", "The crystal lies 21 meV per atom above another structure of this formula, one from the Materials Project in space group Pna2_1."]}, "run_times": {"this_property": ["Our DFT code, HSE06 single point (8 atoms, 147 k-points): 7.6 min on 16 vCPUs (AMD EPYC).", "Our DFT code, r²SCAN single point with band energies (8 atoms, 6×6×6 k-mesh, bands at 4 k-points): 8 s on 4 vCPUs (AMD EPYC).", "Our DFT code, r²SCAN DFPT Γ-point phonons, permittivity and Born charges with their ground state (8 atoms, 200 k-points, further k-points of its own for the field's response): 28 s on 16 vCPUs (AMD EPYC).", "pydefect, finite-size charge corrections, 9 runs: 2 to 3 s each on 4 vCPUs, summing to 19 s.", "Its runs, timed or not, include those on the perfect crystal, and the semilocal search for the defect's structures."]}}